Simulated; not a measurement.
{"property": "segregation of a dopant, solute or vacancy to a planar fault", "host": "Os", "host_structure": "hcp", "fault": "I2 stacking fault on (0 0 0 1)", "guest": "P on a site of Os", "series": ["Guests on sites of Os at the I2 stacking fault on (0 0 0 1) in hcp Os"], "definition": "A segregation energy is that of the cell with the guest at a site, less that with it at the reference, 11.9 Å from the fault's middle. A negative one means that the fault binds the guest.", "method": "r²SCAN, with plane waves and PAW, in a fixed periodic cell of 144 sites, in which the faults lie 26 Å apart and the guest 9.5 Å from its images. The learned potential PET-MAD, which knows no charge, relaxed 15 starts, with the guest or its neighbours pushed off each site. r²SCAN relaxed every atom, from each ideal site, keeping each start's symmetry. The plane waves faded out smoothly about a cutoff of 540 eV, with Gaussian smearing of 0.2 eV, and energies are taken to zero width. It was relaxed on 4×4×1 k-points, and its energy is on 7×7×2. The DFT code's search for lower electronic states ran on each final structure, on the coarser mesh, and included magnetic ones. PBEsol and RPBE repeated the main sites as single points on r²SCAN's structures, at 330 and 330 eV. The structures were scaled by 0.997 for PBEsol and 1.010 for RPBE, which brings the pure host to that functional's own volume. There is no spin–orbit coupling, and no vibration or temperature. Neighbours are listed out to 3.26 Å, or to 1.22 times the nearest one's distance if that is more. As the guest left the centre of a far site, it was also pushed that way at each site where it had stayed at the centre, and the opposite way to its move at every site, and relaxed again.", "known_errors": "No segregation energy has been checked directly. The changes that they imply in an intrinsic fault's energy missed their check against four measured alloys of Cu and Ag, with 5 to 10% of solute: all fell, as measured, but the median error was 75% (8 mJ/m²), and the three of Cu fell too far. Wider or longer cells, or denser k-meshes, moved the energies of ten substitutional solutes in nonmagnetic elemental metals by 0.005 eV (5%) on average, and at most by 0.02. Larger cells weren't tried in compounds. A search with three times the starts and no symmetry changed one of 13 cases drawn at random, none of them an interstitial, by over 0.01 eV. That was Ni in TiN, by 0.06, which can leave its site in several directions. A metal's expansion is an estimate, corrected by the finer mesh's stress and a guessed stiffness, and can differ by 0.05 Å from its relaxed structure's.", "doubts": ["Some of these results are doubtful; see the notes after them."], "segregation_energy_on_the_site_nearest_the_fault's_middle_eV": {"r2SCAN": -0.6, "PBEsol": -0.517, "RPBE": -0.546}, "agreement": "The methods agree on the sign. They span 0.083, or 15% of their mean size.", "sites": [{"height_ang": -1.13, "segregation_energy_eV": {"r2SCAN": -0.6, "PBEsol": -0.517, "RPBE": -0.546}, "r2SCAN": {"without_the_guest": {"stacking": "cubic", "neighbours_ang": "3 Os at 2.678, 6 Os at 2.738, 3 Os at 2.753", "bader_charge_e": -0.02}, "neighbours_ang": "1 Os at 2.526, 2 Os at 2.537, 2 Os at 2.693, 2 Os at 2.764, 2 Os at 2.822, 1 Os at 2.977, 2 Os at 3.079", "move_off_the_site_ang": 0.3, "bader_charge_e": -0.24, "segregation_on_the_coarser_mesh_eV": -0.607}}, {"height_ang": -3.29, "segregation_energy_eV": {"r2SCAN": -0.211, "PBEsol": -0.195, "RPBE": -0.199}, "r2SCAN": {"without_the_guest": {"stacking": "hexagonal", "neighbours_ang": "3 Os at 2.661, 3 Os at 2.678, 6 Os at 2.738", "bader_charge_e": 0.02}, "neighbours_ang": "2 Os at 2.596, 2 Os at 2.641, 2 Os at 2.652, 2 Os at 2.764, 1 Os at 2.800, 1 Os at 2.827, 2 Os at 2.900", "move_off_the_site_ang": 0.18, "bader_charge_e": -0.22, "segregation_on_the_coarser_mesh_eV": -0.219}}, {"height_ang": -5.43, "segregation_energy_eV": {"r2SCAN": 0.046}, "r2SCAN": {"without_the_guest": {"stacking": "hexagonal", "neighbours_ang": "3 Os at 2.661, 3 Os at 2.684, 6 Os at 2.738", "bader_charge_e": 0.0}, "neighbours_ang": "2 Os at 2.575, 2 Os at 2.599, 2 Os at 2.663, 1 Os at 2.732, 2 Os at 2.776, 1 Os at 2.828, 2 Os at 2.914", "move_off_the_site_ang": 0.19, "bader_charge_e": -0.2, "segregation_on_the_coarser_mesh_eV": 0.039}}, {"height_ang": -9.76, "segregation_energy_eV": {"r2SCAN": -0.03}, "r2SCAN": {"without_the_guest": {"stacking": "hexagonal", "neighbours_ang": "6 Os at 2.675, 6 Os at 2.738", "bader_charge_e": 0.0}, "neighbours_ang": "2 Os at 2.604, 4 Os at 2.627, 2 Os at 2.773, 1 Os at 2.780, 1 Os at 2.787, 2 Os at 2.908", "move_off_the_site_ang": 0.17, "bader_charge_e": -0.22, "segregation_on_the_coarser_mesh_eV": -0.005}}, {"height_ang": -11.91, "role": "the reference", "stands_at_eV": 0.0, "r2SCAN": {"without_the_guest": {"stacking": "hexagonal", "neighbours_ang": "3 Os at 2.673, 3 Os at 2.678, 6 Os at 2.738", "bader_charge_e": 0.0}, "neighbours_ang": "2 Os at 2.562, 2 Os at 2.619, 1 Os at 2.692, 2 Os at 2.700, 2 Os at 2.774, 1 Os at 2.847, 2 Os at 2.898", "move_off_the_site_ang": 0.18, "bader_charge_e": -0.21}}], "change_in_the_fault's_energy_for_each_percent_of_those_sites_mJ_per_m2": {"about": "It's an estimate for dilute guests spread at random, with no segregation. One part sums the energies on the 6 atomic planes of Os nearest the fault, and is uncertain by about 4.4, from the reference alone. The other is from the fault's own stress, as each per cent changes the lattice by −0.023%, taken as alike along all axes.", "r2SCAN": -39.0, "its_parts": {"from_the_sites": -37.8, "from_the_lattice": -1.2}}, "relaxation_volume_at_the_reference_from_the_cell's_pressure_r2SCAN_ang3": -1.0, "clean_fault_r2SCAN": {"energy_mJ_per_m2": 810, "expansion_along_the_normal_ang": 0.08, "volume_for_each_site_ang3": 14.06}, "perfect_crystal_r2SCAN": {"space_group": "P6_3/mmc (194)", "unstrained_cell_to_which_the_indices_refer": {"a_ang": 2.738, "b_ang": 2.738, "c_ang": 4.318, "alpha": 90.0, "beta": 90.0, "gamma": 120.0}, "bulk_modulus_at_fixed_shape_and_sites_GPa": 427}, "structures_r2SCAN": {"about": "The atoms are those nearest the guest, in Å from it, with z along the fault's normal.", "cell_ang": [[8.214, -4.743, 0.0], [0.0, 9.485, 0.0], [-1.369, -0.79, 25.987]], "at_a_height_of_-1.13_ang": ["P 0.000 0.000 0.000", "Os -1.110 -0.641 -2.177", "Os -1.145 -2.263 0.001", "Os -2.533 0.140 0.001", "Os 0.272 -1.455 2.250", "Os -1.125 0.963 2.250", "Os 0.265 1.719 -2.148", "Os 1.621 -0.630 -2.148", "Os 1.681 -2.267 0.001", "Os -1.123 2.589 0.001", "Os 1.680 0.970 2.258", "Os 1.660 2.592 0.006", "Os 3.075 0.142 0.006", "Os -2.462 -1.422 2.241", "Os 0.265 -2.997 -2.162", "Os -2.463 1.728 -2.162", "Os 2.982 -1.415 2.227", "Os 0.265 3.290 2.227", "Os 2.987 1.725 -2.153", "Os 0.261 0.151 -4.300", "Os -3.841 -2.218 -0.011", "Os -2.475 -3.014 -2.178", "Os -3.847 -0.636 -2.178", "Os -1.080 -3.783 2.248", "Os -3.816 0.956 2.248", "Os -1.102 -0.636 4.407", "Os 0.275 -4.592 -0.015", "Os -3.839 2.534 -0.015", "Os 1.620 -3.782 2.244", "Os -2.465 3.294 2.244"], "at_the_reference": ["P 0.000 0.000 0.000", "Os 0.137 -1.505 2.069", "Os -1.235 0.871 2.069", "Os -1.251 -2.299 -0.089", "Os -2.617 0.066 -0.089", "Os 1.499 0.865 2.062", "Os 0.143 -1.490 -2.248", "Os -1.219 0.868 -2.248", "Os 1.539 -2.305 -0.089", "Os -1.227 2.486 -0.089", "Os 1.504 0.869 -2.256", "Os 1.508 2.473 -0.091", "Os 2.896 0.070 -0.091", "Os -2.600 -1.501 2.068", "Os -2.592 -1.497 -2.248", "Os 2.875 -1.499 2.064", "Os 0.139 3.239 2.064", "Os 2.874 -1.496 -2.246", "Os 0.141 3.237 -2.246", "Os 0.136 0.078 4.204", "Os 0.141 0.081 -4.383", "Os -1.233 -3.876 2.072", "Os -3.973 0.870 2.072", "Os -3.969 -2.291 -0.089", "Os 1.503 -3.873 2.073", "Os -2.603 3.238 2.073", "Os -1.231 -3.875 -2.252", "Os -3.971 0.872 -2.252", "Os 0.141 -4.656 -0.089", "Os -3.961 2.450 -0.089"]}, "notes_on_the_results": {"doubts": ["The two farthest sites differ by 0.030 eV, or 5% of the largest energy near the fault, so the reference is that uncertain."]}, "run_times": ["r²SCAN relaxation of the perfect crystal, in the DFT code (2 atoms): 24 s on 8 vCPUs (AMD EPYC).", "r²SCAN relaxation of a fault, with single points of it and of the perfect crystal, in the DFT code (12 atoms): 602 s on 16 vCPUs (AMD EPYC 9755).", "a search of a guest's sites and forms on the learned potential PET-MAD (144 atoms): 68 s on 16 vCPUs (Intel Xeon).", "r²SCAN runs of the wide cell without a guest, in the DFT code, 2 runs (144 atoms): 322 to 1,464 s each on 16 vCPUs (AMD EPYC 9755, Intel Xeon).", "r²SCAN relaxation and single point of a guest at one site, in the DFT code, 10 runs (144 atoms): 3,951 to 6,833 s each on 16 vCPUs (AMD EPYC, Intel Xeon, Intel Xeon 6975P-C, Intel Xeon Platinum 8488C).", "PBEsol search for the perfect crystal's volume, in the DFT code (2 atoms): 12 s on 8 vCPUs (AMD EPYC).", "PBEsol single points on r²SCAN's structures, in the DFT code, 3 runs (144 atoms): 960 to 1,127 s each on 16 vCPUs (AMD EPYC, Intel Xeon 6975P-C).", "RPBE search for the perfect crystal's volume, in the DFT code (2 atoms): 15 s on 8 vCPUs (AMD EPYC).", "RPBE single points on r²SCAN's structures, in the DFT code, 3 runs (144 atoms): 1,074 to 1,271 s each on 16 vCPUs (Intel Xeon 6975P-C)."]}